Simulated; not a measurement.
{"material": "amorphous Nb₀.₈Ba₀.₂O₁.₆N₀.₄ on 4H-SiC", "family": "amorphous insulators on GaN and silicon carbide", "design": {"channel": "4H-SiC", "host": "Nb", "guest": "Ba", "share": 0.2, "nitrogen": 0.2}, "what": "one cell of amorphous Nb₀.₈Ba₀.₂O₁.₆N₀.₄", "formula": "Ba7Nb28N14O56", "method": "Quenched from the melt with the learned potential PET-MAD, which also gave the vibrations, and relaxed with its cell in r²SCAN (our DFT code). The gap with vibrations is from one snapshot, so its difference from the gap at rest is noisy. A gap is at Γ. It passes over one filled level for every 20 anions, and up to as many empty ones that are spread over fewer than ten atoms. The optical permittivity is from r²SCAN in VASP.", "check_against_measurements": {"summary": "Barriers for holes were compared with 18 photoemission values from three groups, mostly of simple oxides on GaN. A change of insulator within one group's values was 0.63 eV off, against 1.03 eV for predicting no change, but among the metal oxides alone it was hardly better than predicting no change. Barriers for electrons failed the same check (1.6 eV off, no better than no change), and oxynitrides, the interface's own dipole and the other properties are unchecked.", "properties": {"barrier for holes": {"bar": "missed, with an error in a change of 0.63 eV, where 0.5 was allowed and predicting no change gives 1.03", "least_change_taken_as_resolved": "0.65 eV"}}, "failed": {"barrier for electrons": "an error in a change of 1.63 eV, against a bar of 0.50 and 1.60 for predicting no change"}}, "known_limit": "Against 12 measured cases on GaN and SiC, ten of this method's conduction edges were within about 0.8 eV, as often high as low. MgO's was about 3 eV too low, and that of an oxide of Al and Ti 1.5 eV too high. So a change in the barrier for electrons between insulators was no better than predicting none.", "caveats": ["By our own rule, a cell is partly crystallised if its cations' strongest Bragg peak is over half a perfect crystal's. Glassy ones have 0.15 to 0.4 of it, and some lie between.", "The hybrid's gaps of these glasses can miss those of real films by about 2 eV either way. Silica's is 9.9 eV against a measured 8.9 (Afanas'ev and Stesmans, 2000), and MgO's barriers on GaN are 2.3 eV for holes and 0.1 for electrons, against a measured 1.2 and 2.8 (Supardan and colleagues, 2019)."], "quench_ps": 14.7, "partly_crystallised": false, "gap_ev": {"r2scan": 2.849, "hse06": 3.655, "dielectric_dependent_pbe0": 4.336, "dielectric_dependent_pbe0_with_vibrations": 4.388}, "cations": {"Ba": {"anions_around": 6.571, "median_bond_angstrom": 2.788}, "Nb": {"anions_around": 5.321, "median_bond_angstrom": 1.964}}, "largest_force_left_ev_angstrom": 0.047, "structure_from_learned_potential": {"lattice_angstrom": [[12.288, 0.0, 0.0], [0.0, 12.288, 0.0], [0.0, 0.0, 12.288]], "sites_fractional": [["Ba", 0.9551, 0.3431, 0.3473], ["O", 0.3267, 0.5934, 0.834], ["O", 0.2744, 0.7181, 0.4443], ["Nb", 0.4968, 0.2891, 0.5814], ["O", 0.4905, 0.2792, 0.0237], ["O", 0.3202, 0.3715, 0.8946], ["O", 0.3117, 0.8593, 0.3009], ["O", 0.4335, 0.1774, 0.6838], ["O", 0.0327, 0.0651, 0.4857], ["O", 0.6407, 0.042, 0.3567], ["O", 0.6753, 0.8509, 0.7128], ["O", 0.2466, 0.9833, 0.844], ["O", 0.6105, 0.5026, 0.3574], ["N", 0.8474, 0.9422, 0.2924], ["Nb", 0.9709, 0.0345, 0.3426], ["Ba", 0.1723, 0.0001, 0.1273], ["Nb", 0.0172, 0.7287, 0.5599], ["O", 0.0427, 0.1124, 0.72], ["Ba", 0.2312, 0.4938, 0.5001], ["Nb", 0.431, 0.6355, 0.9573], ["N", 0.9333, 0.7253, 0.1712], ["Nb", 0.8273, 0.6131, 0.0709], ["Nb", 0.184, 0.7826, 0.3345], ["O", 0.4948, 0.4853, 0.9172], ["O", 0.669, 0.0959, 0.7971], ["O", 0.7176, 0.9231, 0.4982], ["O", 0.1011, 0.8554, 0.5761], ["Nb", 0.7359, 0.602, 0.3887], ["N", 0.7529, 0.4809, 0.0321], ["N", 0.3658, 0.5628, 0.0695], ["O", 0.3711, 0.9851, 0.048], ["O", 0.4154, 0.9557, 0.462], ["Nb", 0.3726, 0.9319, 0.9088], ["Nb", 0.6931, 0.4487, 0.1744], ["O", 0.6749, 0.6609, 0.5301], ["Nb", 0.7338, 0.7929, 0.5814], ["O", 0.3534, 0.5253, 0.3049], ["N", 0.6273, 0.2226, 0.5313], ["N", 0.8787, 0.7633, 0.6124], ["Nb", 0.9542, 0.141, 0.5937], ["Ba", 0.6438, 0.3318, 0.8802], ["O", 0.8406, 0.1377, 0.4176], ["Ba", 0.52, 0.1086, 0.1506], ["Nb", 0.9921, 0.0383, 0.8615], ["Nb", 0.9245, 0.798, 0.3027], ["Nb", 0.3997, 0.398, 0.0239], ["O", 0.8801, 0.9667, 0.945], ["Nb", 0.401, 0.0626, 0.5788], ["N", 0.0631, 0.9006, 0.3127], ["O", 0.1253, 0.4741, 0.2788], ["Nb", 0.7583, 0.0675, 0.92], ["Nb", 0.3145, 0.2203, 0.349], ["Nb", 0.0718, 0.689, 0.0973], ["Nb", 0.1795, 0.9032, 0.7077], ["O", 0.089, 0.0949, 0.9523], ["O", 0.7045, 0.151, 0.026], ["O", 0.6491, 0.9302, 0.9246], ["O", 0.2919, 0.1083, 0.2576], ["O", 0.4525, 0.7623, 0.5653], ["N", 0.7822, 0.7567, 0.3675], ["O", 0.4763, 0.0402, 0.8639], ["O", 0.0274, 0.7088, 0.4055], ["O", 0.2647, 0.0191, 0.6319], ["N", 0.3868, 0.1782, 0.484], ["O", 0.1477, 0.5518, 0.0578], ["N", 0.65, 0.8951, 0.1689], ["O", 0.7722, 0.7398, 0.003], ["O", 0.1979, 0.2991, 0.3889], ["Nb", 0.6922, 0.8952, 0.3197], ["N", 0.5187, 0.3843, 0.7043], ["O", 0.5561, 0.0175, 0.6152], ["O", 0.5142, 0.673, 0.7973], ["O", 0.4522, 0.8737, 0.761], ["O", 0.0783, 0.6129, 0.6285], ["O", 0.9635, 0.2808, 0.5611], ["O", 0.4458, 0.3962, 0.4709], ["O", 0.7687, 0.3417, 0.2373], ["O", 0.8741, 0.1487, 0.855], ["O", 0.3792, 0.5686, 0.6391], ["O", 0.2864, 0.3732, 0.1339], ["O", 0.0487, 0.9036, 0.7954], ["O", 0.3625, 0.78, 0.9418], ["O", 0.8494, 0.5257, 0.4294], ["Nb", 0.7116, 0.0984, 0.4919], ["Nb", 0.4738, 0.4375, 0.3206], ["O", 0.5469, 0.7161, 0.037], ["N", 0.2538, 0.7791, 0.7282], ["O", 0.4411, 0.2878, 0.283], ["N", 0.1804, 0.6859, 0.2193], ["Nb", 0.6505, 0.8233, 0.0354], ["O", 0.1149, 0.7964, 0.0115], ["Nb", 0.4158, 0.8134, 0.4223], ["Nb", 0.3883, 0.4556, 0.7563], ["Nb", 0.578, 0.969, 0.7585], ["Ba", 0.1242, 0.633, 0.8368], ["N", 0.762, 0.5848, 0.2184], ["O", 0.2863, 0.3769, 0.6814], ["O", 0.5508, 0.803, 0.3566], ["O", 0.532, 0.4393, 0.1692], ["Ba", 0.2452, 0.1984, 0.799], ["O", 0.0177, 0.1302, 0.2456], ["O", 0.9635, 0.6049, 0.9994], ["Nb", 0.4045, 0.709, 0.7062], ["Nb", 0.2294, 0.5133, 0.1835], ["O", 0.8125, 0.0854, 0.6192]]}, "structure_after_r2scan": {"lattice_angstrom": [[12.187, 0.245, -0.128], [0.245, 12.391, -0.29], [-0.128, -0.29, 12.133]], "sites_fractional": [["Ba", 0.9694, 0.3321, 0.3263], ["O", 0.3294, 0.6068, 0.8238], ["O", 0.274, 0.7276, 0.4501], ["Nb", 0.4855, 0.2913, 0.5857], ["O", 0.505, 0.2795, 0.9901], ["O", 0.3272, 0.3877, 0.8778], ["O", 0.3131, 0.8507, 0.2955], ["O", 0.4471, 0.185, 0.7017], ["O", 0.0416, 0.0703, 0.486], ["O", 0.6345, 0.037, 0.3639], ["O", 0.6732, 0.8381, 0.6982], ["O", 0.2455, 0.0033, 0.8497], ["O", 0.6127, 0.4824, 0.3483], ["N", 0.8425, 0.9268, 0.2968], ["Nb", 0.9658, 0.0239, 0.3494], ["Ba", 0.1524, 0.0046, 0.1128], ["Nb", 0.028, 0.7308, 0.5635], ["O", 0.0294, 0.1484, 0.7168], ["Ba", 0.2335, 0.4979, 0.4848], ["Nb", 0.4186, 0.6455, 0.9656], ["N", 0.9158, 0.7078, 0.1754], ["Nb", 0.8143, 0.6, 0.0614], ["Nb", 0.1845, 0.7798, 0.33], ["O", 0.4968, 0.5036, 0.9125], ["O", 0.6588, 0.0832, 0.8278], ["O", 0.7254, 0.9153, 0.5], ["O", 0.093, 0.8646, 0.5878], ["Nb", 0.7367, 0.5848, 0.3819], ["N", 0.7491, 0.4644, 0.0214], ["N", 0.3618, 0.5691, 0.0714], ["O", 0.3567, 0.9995, 0.0332], ["O", 0.4128, 0.9571, 0.4741], ["Nb", 0.3644, 0.9163, 0.9068], ["Nb", 0.6909, 0.436, 0.1631], ["O", 0.6774, 0.6429, 0.5255], ["Nb", 0.7407, 0.7768, 0.5643], ["O", 0.3524, 0.5114, 0.2961], ["N", 0.6183, 0.221, 0.535], ["N", 0.8841, 0.7469, 0.6139], ["Nb", 0.9416, 0.1546, 0.5776], ["Ba", 0.6683, 0.3084, 0.852], ["O", 0.8407, 0.1077, 0.4383], ["Ba", 0.5135, 0.1066, 0.1425], ["Nb", 0.9972, 0.0883, 0.8618], ["Nb", 0.9171, 0.7837, 0.3106], ["Nb", 0.4187, 0.4033, 0.0094], ["O", 0.9278, 0.0082, 0.9791], ["Nb", 0.4174, 0.0607, 0.6061], ["N", 0.0592, 0.8889, 0.316], ["O", 0.1252, 0.4614, 0.2568], ["Nb", 0.7779, 0.0524, 0.9493], ["Nb", 0.3175, 0.2102, 0.3607], ["Nb", 0.0557, 0.681, 0.099], ["Nb", 0.1798, 0.9321, 0.7097], ["O", 0.0973, 0.1556, 0.9451], ["O", 0.7105, 0.1209, 0.0605], ["O", 0.7238, 0.9093, 0.9098], ["O", 0.2844, 0.1004, 0.2662], ["O", 0.4557, 0.7701, 0.5688], ["N", 0.7805, 0.7438, 0.3784], ["O", 0.5308, 0.9226, 0.9345], ["O", 0.0345, 0.7026, 0.4085], ["O", 0.2644, 0.0363, 0.6391], ["N", 0.3842, 0.1704, 0.5022], ["O", 0.1435, 0.5495, 0.0413], ["N", 0.6481, 0.8939, 0.1628], ["O", 0.7392, 0.7119, 0.9914], ["O", 0.1985, 0.2971, 0.3909], ["Nb", 0.6863, 0.8973, 0.3206], ["N", 0.5268, 0.3941, 0.7032], ["O", 0.5814, 0.0227, 0.6246], ["O", 0.4919, 0.7402, 0.8071], ["O", 0.4432, 0.963, 0.7586], ["O", 0.1032, 0.6226, 0.632], ["O", 0.9486, 0.2898, 0.5418], ["O", 0.4401, 0.3879, 0.4641], ["O", 0.775, 0.3325, 0.2231], ["O", 0.8525, 0.1618, 0.8671], ["O", 0.385, 0.5718, 0.6312], ["O", 0.2982, 0.3715, 0.1051], ["O", 0.0487, 0.9473, 0.7968], ["O", 0.3224, 0.7841, 0.961], ["O", 0.8562, 0.5111, 0.4173], ["Nb", 0.6957, 0.0874, 0.522], ["Nb", 0.4732, 0.4209, 0.3147], ["O", 0.5281, 0.727, 0.047], ["N", 0.265, 0.8082, 0.7351], ["O", 0.4376, 0.2716, 0.2787], ["N", 0.1731, 0.6732, 0.218], ["Nb", 0.6342, 0.8272, 0.0237], ["O", 0.0881, 0.795, 0.0238], ["Nb", 0.4157, 0.8187, 0.4218], ["Nb", 0.3931, 0.4629, 0.7496], ["Nb", 0.601, 0.9512, 0.7817], ["Ba", 0.1267, 0.6626, 0.8431], ["N", 0.7507, 0.5745, 0.2111], ["O", 0.3081, 0.3743, 0.6576], ["O", 0.5516, 0.8026, 0.3573], ["O", 0.5272, 0.4216, 0.1577], ["Ba", 0.2382, 0.2203, 0.7886], ["O", 0.0027, 0.1138, 0.247], ["O", 0.9531, 0.6001, 0.9918], ["Nb", 0.394, 0.7153, 0.6957], ["Nb", 0.228, 0.5043, 0.1648], ["O", 0.8036, 0.1122, 0.6393]]}, "run_times": ["r²SCAN and HSE06 on the channel's crystal in our DFT code (8 atoms): 8 s on 16 vCPUs (Intel Xeon).", "melt, quench and vibrations of the glass with PET-MAD, 6 runs (105 atoms): 2,653 to 2,904 s each on 4 vCPUs (AMD EPYC).", "r²SCAN relaxation of the glass in our DFT code, 6 runs (105 atoms): 193 to 1,558 s each on 16 vCPUs (AMD EPYC, Intel Xeon).", "levels of the glass in our DFT code, once with HSE06 and twice with dielectric-dependent PBE0, 6 runs (105 atoms): 345 to 548 s each on 16 vCPUs (AMD EPYC, Intel Xeon).", "melt and quench of the insulator on the channel with PET-MAD, 10 runs (269 atoms): 1,257 to 3,657 s each on 16 vCPUs (AMD EPYC).", "r²SCAN relaxation of the stack in our DFT code, 10 runs (365 atoms): 200 to 943 s each on 16 vCPUs (AMD EPYC, Intel Xeon)."]}